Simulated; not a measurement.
{"formula": "Ca4GeP4", "space_group": "P4_2/nmc", "property": "point defect", "of": {"defect": "interstitial H"}, "method": {"name": "DD-RSH-CAM supercell at one k-point, with the atoms held where r²SCAN left them after a search in PBEsol, and corrected for its size", "program": "VASP 6.6.1, with our DFT code for the band gap and the permittivities, and pydefect 0.10.1 for the correction", "known_error": "Hydrogen's levels were 0.13 eV from measured ones on average in eight semiconductors."}, "notes": ["Only its likeliest places were calculated, so a lower one may have been missed. Only the nearest neighbours are listed, so longer bonds may be left out.", "A shallow level's depth isn't the hybrid's own, since the model takes its mass and permittivity from the study in r²SCAN."], "caution": "Some of these results are doubtful; see the notes after them.", "values": {"host_band_gap_eV": 0.96, "stable_charges": [1, 0], "transition_levels": [{"charges": "+1/0", "above_valence_band_eV": 0.93, "below_conduction_band_eV": 0.03, "kind": "shallow donor"}]}, "structure": {"origin_choice": 2, "cell": {"a": 8.295, "c": 6.191}, "sites": [["Ca", "8g", 0.25, 0.0184, 0.5696], ["Ge", "2a", 0.75, 0.25, 0.75], ["P", "8g", 0.25, 0.517, 0.0369]], "relaxed_in": "r²SCAN", "starting_structure": "a calculated one from the Alexandria database"}, "ground_state": {"method": "r²SCAN", "program": "our DFT code", "energy_above_hull_meV_per_atom": 26, "magnetic_order": "none"}, "notes_on_the_results": {"notes": ["Those differ slightly, which adds to the error of any difference between the runs, and can by itself fail a check.", "Charges from +1 to −1 were calculated, in a supercell of 54 atoms whose images lie 10.4 Å apart. There, at one mean-value k-point, away from Γ, VASP relaxed ten defect structures with PBEsol, and then, with r²SCAN, the best at each charge that the defect held. A relaxation stops, often at its first step in the second functional, once it is predicted to gain under 4 meV more in the first or 8 meV in the second, and that gain is counted. One that runs out of steps may have up to 50 meV left. The size correction (after Kumagai and Oba) uses a static permittivity of 15.6 to 17.4 by axis, from our DFT code's perturbation theory with r²SCAN. That functional gives this crystal a direct gap of only 0.42 eV, so the permittivity is a rough one, from a coarse k-mesh that avoids the points of high symmetry.", "VASP then ran DD-RSH-CAM on two of the defect's structures and on the perfect cell, with the atoms held. Those are the states that were stable in r²SCAN or might become so, and the hybrid hasn't tested any other charge. The valence-band top is the perfect cell's highest level, moved by r²SCAN's step from its k-point to the true top, and the gap of 1.0 eV is DD-RSH-CAM's by our DFT code. DD-RSH-CAM's share of exact exchange falls from 100% at short range to 12% at long range, which is the inverse of the crystal's electronic permittivity, and is half way between at 0.4 Å.", "As the Fermi level rises through the gap, the defect's charge goes from +1 to 0. (+1/0) is shallow: no deeper state of its electron was found, and a hydrogen-like model with a calculated band mass of 0.52 free-electron masses binds it by roughly 0.027 eV. No negative state was found to be stable in the gap.", "Counting from the valence-band top, the study from r²SCAN's energies, in HSE06's gap of 0.8 eV, has (+1/0) shallow, about 0.027 eV from the conduction-band bottom by a hydrogen-like model.", "At a charge of +1, it has 1 P at 1.42 Å.", "In DD-RSH-CAM some of the charge is in a band at a charge of 0, so that state is left out.", "These further numbers aren't settled. A state at a charge of 0 isn't counted, since some of the charge is in a band. If it is counted, then by DD-RSH-CAM's own states, at +1 and 0, (+1/0) lies 0.13 eV inside the conduction band. The energy of so spread an electron depends on the cell. At its one k-point, the perfect crystal's lowest empty level lies 0.44 eV above the conduction-band bottom, and the electron gains up to 0.20 eV by exchange with itself.", "The remaining notes are on the crystal's structure and ground state.", "The crystal lies 26 meV per atom above another structure of this formula, one built by analogy with a form of Ca₄SiP₄, in space group P-43n.", "In r²SCAN, a gap as narrow as this crystal's is often half the real one, or less."]}, "run_times": {"this_property": ["Our DFT code, r²SCAN DFPT permittivity and Born charges with their ground state (18 atoms, 96 k-points, further k-points of its own for the field's response): 68 s on 16 vCPUs (AMD EPYC).", "Our DFT code, RPA@r²SCAN dielectric matrix at one q-point with its ground state (18 atoms, 2 k-points, 1,777 empty bands, 150 eV screening cutoff): 45 s on 16 vCPUs (AMD EPYC).", "Our DFT code, DD-RSH-CAM single point (18 atoms, 54 k-points): 2.4 min on 16 vCPUs (AMD EPYC).", "Our DFT code, DD-RSH-CAM's screened stand-in single point with band energies (18 atoms, 54 k-points, bands at 2 k-points): 4.1 min on 16 vCPUs (Intel Xeon).", "Our DFT code, r²SCAN single point (18 atoms, 24 k-points): 12 s on 4 vCPUs (AMD EPYC).", "Our DFT code, HSE06 single point with band energies (18 atoms, 54 k-points, bands at 2 k-points): 2.9 min on 16 vCPUs (AMD EPYC).", "Our DFT code, r²SCAN single point with band energies (18 atoms, 54 k-points, bands at 4 k-points): 13 s on 4 vCPUs (AMD EPYC).", "Our DFT code, r²SCAN DFPT permittivity and Born charges with their ground state (18 atoms, 36 k-points): 2.4 min on 16 vCPUs (AMD EPYC).", "Our DFT code, r²SCAN DFPT Γ-point phonons with their ground state (18 atoms, 36 k-points): 11 min on 16 vCPUs (AMD EPYC).", "pydefect, finite-size charge corrections, 11 runs: 1 to 2 s each on 4 vCPUs, summing to 21 s.", "Its runs, timed or not, include those on the perfect crystal, and the semilocal search for the defect's structures."]}}